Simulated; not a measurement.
{"formula": "Nb2VGa2", "space_group": "P4/mbm", "property": "plasma frequency and Fermi velocity", "method": {"name": "r²SCAN", "program": "The DFT code and BoltzTraP2 26.3.1", "known_error": "In our tests on 28 metals, its plasma frequencies missed the measured ones by 13% in the median and were mostly too high, most of all in the magnets Fe and FeSn, at 1.7 and 2.6 times the measured."}, "notes": ["BoltzTraP2 interpolated the bands from 140 irreducible k-points. The sums over the Fermi surface are at 300 K, without spin–orbit coupling. The plasma frequency is Drude's, unscreened. All electrons are taken to have one mean free path λ, which isn't calculated. Correlations that make electrons heavier are left out.", "These are the figures of the magnetic order that is given, and can change much with that order.", "The remaining notes are on the crystal's structure and ground state.", "r²SCAN can give a metal moments that are too large, or that the real one lacks, and can choose the wrong order."], "caution": "The crystal's structure or ground state is in some doubt; see the notes after the results.", "values": {"plasma_frequency_eV": 3.15, "rms_fermi_velocity_1e5_m_per_s": 3.76, "resistivity_times_mean_free_path_1e-16_ohm_m2": 19.7, "lowest_plasma_frequency_eV": 2.69, "highest_plasma_frequency_eV": 3.91, "resistivity_times_mean_free_path_along_best_axis_1e-16_ohm_m2": 13.2, "resistivity_times_mean_free_path_along_worst_axis_1e-16_ohm_m2": 26.1, "spin_polarisation_of_current_percent": -28}, "structure": {"cell": {"a": 6.699, "c": 3.562}, "sites": [["Nb", "4g", 0.174, 0.674, 0], ["V", "2b", 0, 0, 0.5], ["Ga", "4h", 0.3708, 0.8708, 0.5]], "relaxed_in": "r²SCAN", "starting_structure": "a calculated one from the Alexandria database"}, "ground_state": {"method": "r²SCAN", "program": "dft", "energy_above_hull_meV_per_atom": 51, "magnetic_order": "ferromagnetic", "kind_of_order_is_decided_in_this_method": false}, "notes_on_the_results": {"notes": ["The plasma frequency is 2.69 eV in the ab plane and 3.91 along c, with a root mean square of 3.15.", "The resistivity times λ is 26.1 × 10⁻¹⁶ Ω m² in the ab plane and 13.2 along c, with a harmonic mean of 19.7.", "The mean plasma frequency is 1.89 eV for the majority spin and 2.52 eV for the minority spin, which add in squares. In these sums the two spins have 0.18 and 0.25 states per eV and atom, with root-mean-square velocities of 3.44 and 3.98 × 10⁵ m/s. With one relaxation time, the current's spin polarisation is 28%, in favour of the minority spin.", "The remaining notes are on the crystal's structure and ground state.", "The magnetic order is undecided, since the lowest states are too close to rank with confidence."]}, "run_times": {"this_property": ["r²SCAN single point with band energies, 3 runs (10 atoms, 576 k-points, spin-polarised): from 16 s (bands at 140 k-points) to 28 s (bands at 320 k-points) on 16 vCPUs (AMD EPYC), summing to 61 s.", "BoltzTraP2, band interpolation and Boltzmann transport, 2 runs (10 atoms): 3 s (15 bands, 60 irreducible k-points) and 4 s (17 bands, 140 irreducible k-points) on 4 vCPUs (AMD EPYC).", "Together these used 17 vCPU-minutes."]}}